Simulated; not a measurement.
{"formula": "La3Cu2Sn4", "space_group": "C2/m", "property": "electric field gradients and quadrupole couplings", "method": {"name": "r²SCAN", "program": "dft", "known_error": "In our tests on 74 crystals, 83 quadrupole couplings of various elements lay typically 10% from the measured ones, and within 25% four times in five, though small ones can be far off."}, "notes": ["The gradients are for atoms at rest. Vzz is the tensor's principal value of largest size. A coupling is the size of eQVzz/h, for the isotope's tabulated quadrupole moment Q (Stone, IAEA, INDC(NDS)-0833, 2021). A site's number counts its element's sites in the structure's order.", "Spin–orbit coupling is left out, which can move the gradients at and beside Sn. In our tests it moved some heavy elements' by next to nothing, and Bi's in Bi₂Se₃ by over half."], "caution": "Some of these results are doubtful; see the notes after them.", "values": {"sites": {"La1": {"Vzz_1e21_V_per_m2": 4.72, "asymmetry": 0.57, "isotope": "139La", "quadrupole_coupling_size_MHz": 23.5, "highest_NQR_line_MHz": 4.87}, "La2": {"Vzz_1e21_V_per_m2": 2.77, "asymmetry": 0.69, "isotope": "139La", "quadrupole_coupling_size_MHz": 13.8, "highest_NQR_line_MHz": 2.81}, "Cu": {"Vzz_1e21_V_per_m2": 1.16, "asymmetry": 0.05, "Vzz_axis": "at 84° to its shortest bond (to Sn)", "isotope": "63Cu", "quadrupole_coupling_size_MHz": 6.15, "highest_NQR_line_MHz": 3.08}, "Sn1": {"Vzz_1e21_V_per_m2": 15.4, "asymmetry": 0.46}, "Sn2": {"Vzz_1e21_V_per_m2": -19.6, "asymmetry": 0.2}}}, "structure": {"cell": {"a": 11.571, "b": 4.662, "c": 8.979, "beta": 105.07}, "sites": [["La", "2a", 0, 0, 0], ["La", "4i", 0.367, 0, 0.3142], ["Cu", "4i", 0.3186, 0, 0.6414], ["Sn", "4i", 0.0882, 0, 0.3986], ["Sn", "4i", 0.2923, 0, 0.925]], "relaxed_in": "r²SCAN", "starting_structure": "a calculated one from the Alexandria database"}, "ground_state": {"method": "r²SCAN", "program": "dft", "energy_above_hull_meV_per_atom": 23, "magnetic_order": "none"}, "notes_on_the_results": {"notes": ["By Löwdin's projections, Cu's d orbitals hold 9.74 electrons, and dxy + dx²−y² − (dxz + dyz)/2 − dz² is −0.02, with z along the axis of Vzz. These counts move charge from anions to cations, so they compare only between sites with like neighbours, and to about 0.03 electron. A positive imbalance makes Vzz more positive, but uneven p orbitals, which aren't counted, often outweigh it.", "At La1, La2, Sn1 and Sn2, a coarser mesh of k-points may change the gradient by up to a quarter, or by 0.04 × 10²¹ V/m² where it is small.", "The remaining notes are on the crystal's structure and ground state.", "Started from a learned potential's guess instead, DFT relaxes the crystal into another form, with space group C2/m and 26.74 Å³ per atom, which is 23 meV per atom lower.", "The crystal lies 23 meV per atom above another structure of this formula, one from Alexandria in space group C2/m too but with its atoms arranged differently."]}, "run_times": {"this_property": ["r²SCAN single point with electric field gradients, 2 runs (9 atoms): 22 s (810 k-points) and 51 s (1,728 k-points) on 16 vCPUs (AMD EPYC).", "r²SCAN single point (9 atoms, 450 k-points): 21 s on 16 vCPUs (AMD EPYC).", "Together these used 25 vCPU-minutes."]}}